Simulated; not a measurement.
{"series": "A molecule breaks one of a surface atom's bonds (the etchant: HF; the surface: α-cristobalite SiO₂(101) with 4.9 NH₂ per nm²; the site: 1; the bond: to *O (a back bond); the atom's end groups: (NH₂); the atom's bonds to the solid: 3)", "what_changes": "the proton's relay", "about": "These values are gathered from the members' own records, and the series may have further members that aren't given here. A pair of members is compared in the methods that have both. The methods disagree on it if two put it in opposite orders, each by more than any stated margin, and it's otherwise too close to tell if one is within that margin. Signs are counted likewise. A percentage is null where the mean size is within the margin. Agreement between methods doesn't show that they're right.", "quantities": [{"quantity": "the barrier from the lowest earlier minimum on the surface to the saddle, in eV"}, {"quantity": "the largest rise on the whole way from the reactants to the products, any desorption included, in eV", "methods_and_checks": ["Plane-wave PAW DFT on slabs in VASP 6.6.1, with no zero-point terms. A learned potential proposed the structures, r²SCAN+rVV10 converged them, and any other method is a single point on those. Where 17 saddles from the same search were set against experiments, mostly for small molecules on silicon and metals, r²SCAN+rVV10's energy from the gas was off by 0.38 eV on average (70% of their mean size), and too low in 16. Against seven measured activation energies of eliminations from silanes, halodisilanes and germanes in the gas, r²SCAN+rVV10 with zero-point terms was off by 0.18 eV on average (8%), and missed our mark on the changes between like reactions (0.28 eV off, or about 100% of their mean size). On those molecules ωB97M-V (7%) and CCSD(T) (5%) met our marks. The highest step of one atom's removal didn't predict the measured activation energies of eight whole etches of Si and SiO₂, and missed our mark. Three of those, all by halogens or their atoms, had a stage for which no path to a stable product was found, and the other five were off by 0.8 eV on average (about 80%). These checks, and any counts of repeated searches, are from calculations in our DFT code, another code. The quickest 26 of 28 steps that were searched afresh in both codes had the same sort of outcome, though in one a search found only a part of the path. Their r²SCAN+rVV10 barriers and other energies differed by a mean 0.018 eV (under 2%), and by at most 0.05 eV but for two reaction energies (0.13 and 0.28 eV), whose searches probably found different products. The other 2 weren't compared. RPBE has no dispersion term, so can put a state that dispersion binds, as it does a large adsorbed molecule, far too high. The methods' agreement is therefore also counted without it. A value “on a cluster” is a hybrid's on the slab, corrected to the named method on a cluster that is cut from it, and so isn't independent of that hybrid's."]}, {"quantity": "the saddle's energy from the gas, in eV"}, {"quantity": "the adsorption energy, in eV", "methods_and_checks": ["Plane-wave PAW DFT on slabs in VASP 6.6.1, with no zero-point terms. A learned potential proposed the structures, r²SCAN+rVV10 converged them, and any other method is a single point on those. Where 17 saddles from the same search were set against experiments, mostly for small molecules on silicon and metals, r²SCAN+rVV10's energy from the gas was off by 0.38 eV on average (70% of their mean size), and too low in 16. Against seven measured activation energies of eliminations from silanes, halodisilanes and germanes in the gas, r²SCAN+rVV10 with zero-point terms was off by 0.18 eV on average (8%), and missed our mark on the changes between like reactions (0.28 eV off, or about 100% of their mean size). On those molecules ωB97M-V (7%) and CCSD(T) (5%) met our marks. The highest step of one atom's removal didn't predict the measured activation energies of eight whole etches of Si and SiO₂, and missed our mark. Three of those, all by halogens or their atoms, had a stage for which no path to a stable product was found, and the other five were off by 0.8 eV on average (about 80%). These checks, and any counts of repeated searches, are from calculations in our DFT code, another code. The quickest 26 of 28 steps that were searched afresh in both codes had the same sort of outcome, though in one a search found only a part of the path. Their r²SCAN+rVV10 barriers and other energies differed by a mean 0.018 eV (under 2%), and by at most 0.05 eV but for two reaction energies (0.13 and 0.28 eV), whose searches probably found different products. The other 2 weren't compared. RPBE has no dispersion term, so can put a state that dispersion binds, as it does a large adsorbed molecule, far too high. The methods' agreement is therefore also counted without it. A value “on a cluster” is a hybrid's on the slab, corrected to the named method on a cluster that is cut from it, and so isn't independent of that hybrid's."], "agreement": {"margin": 0.03, "all methods but CCSD(T) on a cluster and RPBE and ωB97M-V on a cluster": {"on_each_pair's_order": {"agree": 8, "disagree": 0, "too_close_to_tell": 2}}, "all methods": {"on_each_pair's_order": {"agree": 8, "disagree": 0, "too_close_to_tell": 2}}, "HSE06-D3(BJ) against r²SCAN+rVV10": {"on_each_pair's_order": {"agree": 9, "disagree": 0, "too_close_to_tell": 1}, "mean_difference": 0.092, "mean_absolute_difference_as_percent_of_the_mean_size": 8.0}, "rev-vdW-DF2 against r²SCAN+rVV10": {"on_each_pair's_order": {"agree": 8, "disagree": 0, "too_close_to_tell": 2}, "mean_difference": 0.1, "mean_absolute_difference_as_percent_of_the_mean_size": 8.7}, "CCSD(T) on a cluster against r²SCAN+rVV10": {"on_each_pair's_order": {"agree": 9, "disagree": 0, "too_close_to_tell": 1}, "mean_difference": 0.182, "mean_absolute_difference_as_percent_of_the_mean_size": 15.9}, "RPBE against r²SCAN+rVV10": {"on_each_pair's_order": {"agree": 8, "disagree": 0, "too_close_to_tell": 2}, "mean_difference": 0.54, "mean_absolute_difference_as_percent_of_the_mean_size": 47.1}, "ωB97M-V on a cluster against r²SCAN+rVV10": {"on_each_pair's_order": {"agree": 9, "disagree": 0, "too_close_to_tell": 1}, "mean_difference": 0.136, "mean_absolute_difference_as_percent_of_the_mean_size": 11.9}}}, {"quantity": "the reaction energy, in eV", "methods_and_checks": ["Plane-wave PAW DFT on slabs in VASP 6.6.1, with no zero-point terms. A learned potential proposed the structures, r²SCAN+rVV10 converged them, and any other method is a single point on those. Where 17 saddles from the same search were set against experiments, mostly for small molecules on silicon and metals, r²SCAN+rVV10's energy from the gas was off by 0.38 eV on average (70% of their mean size), and too low in 16. Against seven measured activation energies of eliminations from silanes, halodisilanes and germanes in the gas, r²SCAN+rVV10 with zero-point terms was off by 0.18 eV on average (8%), and missed our mark on the changes between like reactions (0.28 eV off, or about 100% of their mean size). On those molecules ωB97M-V (7%) and CCSD(T) (5%) met our marks. The highest step of one atom's removal didn't predict the measured activation energies of eight whole etches of Si and SiO₂, and missed our mark. Three of those, all by halogens or their atoms, had a stage for which no path to a stable product was found, and the other five were off by 0.8 eV on average (about 80%). These checks, and any counts of repeated searches, are from calculations in our DFT code, another code. The quickest 26 of 28 steps that were searched afresh in both codes had the same sort of outcome, though in one a search found only a part of the path. Their r²SCAN+rVV10 barriers and other energies differed by a mean 0.018 eV (under 2%), and by at most 0.05 eV but for two reaction energies (0.13 and 0.28 eV), whose searches probably found different products. The other 2 weren't compared. RPBE has no dispersion term, so can put a state that dispersion binds, as it does a large adsorbed molecule, far too high. The methods' agreement is therefore also counted without it. A value “on a cluster” is a hybrid's on the slab, corrected to the named method on a cluster that is cut from it, and so isn't independent of that hybrid's. A relay comes back unchanged, so it can't change this energy. Any differences here only show which forms of the surface and the product each case's search found."], "agreement": {"margin": 0.03, "all methods but RPBE": {"on_each_pair's_order": {"agree": 0, "disagree": 0, "too_close_to_tell": 10}}, "all methods": {"on_each_pair's_order": {"agree": 0, "disagree": 0, "too_close_to_tell": 10}}, "HSE06-D3(BJ) against r²SCAN+rVV10": {"on_each_pair's_order": {"agree": 0, "disagree": 0, "too_close_to_tell": 10}, "mean_difference": 0.154, "mean_absolute_difference_as_percent_of_the_mean_size": 26.6}, "rev-vdW-DF2 against r²SCAN+rVV10": {"on_each_pair's_order": {"agree": 0, "disagree": 0, "too_close_to_tell": 10}, "mean_difference": 0.108, "mean_absolute_difference_as_percent_of_the_mean_size": 18.7}, "RPBE against r²SCAN+rVV10": {"on_each_pair's_order": {"agree": 0, "disagree": 0, "too_close_to_tell": 10}, "mean_difference": 0.442, "mean_absolute_difference_as_percent_of_the_mean_size": 76.5}}}]}